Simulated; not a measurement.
{"formula": "Ni4RuZn5", "space_group": "Pmmm", "property": "electric field gradients and quadrupole couplings", "method": {"name": "r²SCAN", "program": "our DFT code", "known_error": "In our tests on 74 crystals, none a known magnet or with a U, 83 quadrupole couplings lay typically 10% from the measured ones, but small ones can be far off, and in four salts with nearly degenerate d orbitals Fe's Mössbauer splittings were mostly 1.6 to 3 times too large."}, "notes": ["The gradients are for atoms at rest. Vzz is the tensor's principal value of largest size. A coupling is the size of eQVzz/h, for the isotope's tabulated quadrupole moment Q (Stone, IAEA, INDC(NDS)-0833, 2021). A site's number counts its element's sites in the structure's order.", "The gradients are those of the magnetic state, whose order, uneven filling of the orbitals or slight distortion can give a site a gradient or an asymmetry that the structure's symmetry forbids. Where it makes a site's atoms differ, the largest is given. An NQR line leaves out the hyperfine field of that order, which would split it.", "The remaining notes are on the crystal's structure and ground state.", "r²SCAN can give a metal moments that are too large, or that the real one lacks, and can choose the wrong order."], "caution": "Some of these results are doubtful; see the notes after them.", "values": {"sites": {"Ni1": {"Vzz_1e21_V_per_m2": 0.72, "asymmetry": 0.1, "isotope": "61Ni", "quadrupole_coupling_size_MHz": 2.84, "highest_NQR_line_MHz": 1.42}, "Ni2": {"Vzz_1e21_V_per_m2": -1.0, "asymmetry": 0.91, "isotope": "61Ni", "quadrupole_coupling_size_MHz": 3.9, "highest_NQR_line_MHz": 2.2}, "Ru": {"Vzz_1e21_V_per_m2": null}, "Zn1": {"Vzz_1e21_V_per_m2": -1.04, "asymmetry": 0.1, "Vzz_axis": "along b", "isotope": "67Zn", "quadrupole_coupling_size_MHz": 3.06, "highest_NQR_line_MHz": 0.915}, "Zn2": {"Vzz_1e21_V_per_m2": -1.06, "asymmetry": 0.06, "Vzz_axis": "along b", "isotope": "67Zn", "quadrupole_coupling_size_MHz": 3.12, "highest_NQR_line_MHz": 0.934}, "Zn3": {"Vzz_1e21_V_per_m2": -0.5, "asymmetry": 0.75, "Vzz_axis": "along b", "isotope": "67Zn", "quadrupole_coupling_size_MHz": 1.49, "highest_NQR_line_MHz": 0.41}, "Zn4": {"Vzz_1e21_V_per_m2": -0.96, "asymmetry": 0.11, "Vzz_axis": "along b", "isotope": "67Zn", "quadrupole_coupling_size_MHz": 2.85, "highest_NQR_line_MHz": 0.852}, "Zn5": {"Vzz_1e21_V_per_m2": -0.52, "asymmetry": 0.81, "Vzz_axis": "along b", "isotope": "67Zn", "quadrupole_coupling_size_MHz": 1.52, "highest_NQR_line_MHz": 0.415}, "Zn6": {"Vzz_1e21_V_per_m2": -1.0, "asymmetry": 0.2, "Vzz_axis": "along b", "isotope": "67Zn", "quadrupole_coupling_size_MHz": 2.94, "highest_NQR_line_MHz": 0.875}}}, "structure": {"cell": {"a": 2.752, "b": 6.196, "c": 14.031}, "sites": [["Ni", "4u", 0, 0.2487, 0.21], ["Ni", "4u", 0, 0.2502, 0.4032], ["Ru", "2m", 0, 0.2532, 0], ["Zn", "1d", 0.5, 0, 0.5], ["Zn", "1h", 0.5, 0.5, 0.5], ["Zn", "2s", 0.5, 0, 0.1111], ["Zn", "2s", 0.5, 0, 0.306], ["Zn", "2t", 0.5, 0.5, 0.1132], ["Zn", "2t", 0.5, 0.5, 0.3057]], "relaxed_in": "r²SCAN", "starting_structure": "a calculated one from the Alexandria database"}, "ground_state": {"method": "r²SCAN", "program": "our DFT code", "energy_above_hull_meV_per_atom": 42, "magnetic_order": "antiferromagnetic", "kind_of_order_is_decided_in_this_method": false}, "notes_on_the_results": {"notes": ["In 10²¹ V/m², Vzz comes out as −0.38 (asymmetry 0.56) at Ru. That isn't given as a value, since it changes much with the k-points.", "At Zn3, a coarser mesh of k-points changes the gradient by 11%.", "At Zn5, a coarser mesh of k-points changes the gradient by 9%.", "The gradient at Ni1 and Ni2 is less sure than the known error says. In our repeats of gradients over 0.3 × 10²¹ V/m² that passed our other checks, our DFT code's and VASP's sizes differed by over a quarter at 17 of 48 sites of Ni and 12 of 44 of Ir, against 4% of all others.", "At Ni1 and Ni2, a coarser mesh of k-points may change the gradient by up to a quarter, or by 0.04 × 10²¹ V/m² where it is small.", "Where the asymmetry is near 1, Vzz's sign and axis say little.", "The remaining notes are on the crystal's structure and ground state.", "The crystal's relaxation began in space group P4/mmm with 10 atoms in the primitive cell, and didn't keep that symmetry.", "The magnetic order is undecided, since the lowest states are too close to rank with confidence.", "Against the structure on which the magnetic orders were first compared, the lowest one's relaxation strains the crystal by up to 7.0%.", "The ground state leaves out spin–orbit coupling, which is strong on Ru, and can change or remove the moments, and with them the order and any gap."]}, "run_times": {"this_property": ["Our DFT code, r²SCAN single point with electric field gradients, 2 runs (40 atoms, spin-polarised): 4.9 min (132 k-points) and 6.1 min (285 k-points) on 16 vCPUs (AMD EPYC)."]}}